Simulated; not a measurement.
{"formula": "WMnFe4", "space_group": "F-43m", "property": "orbital make-up of the electronic states", "method": {"name": "r²SCAN, with Löwdin's projections of the states", "program": "our DFT code", "known_error": "In our tests on 61 crystals, our DFT code and VASP agreed within 0.05 eV on a centre and 1 point on a share nine times in ten, but another choice of orbitals often changes a share by 10 to 60% of itself, and typically moves a centre by 0.1 eV, or by 0.3 for an early metal's d and 0.7 for a metal's p."}, "notes": ["Our DFT code projects the states on free atoms' orbitals, made orthogonal by Löwdin's method, and our own script averages over energy, so counts and shares are approximate.", "A shell's centre is the mean energy of the middle 80% of its filled states, over all its element's atoms, and its marks are the means around their 10% and 90% points. Its count includes its share of the bonds, so a formally empty shell has one too.", "Energies are from the Fermi level, and states are counted down to −12 eV, or −17 for W 5d. A shell may have gaps between its marks, so its centre is a mean and needn't be a level. Weight in a distant band can pull a mark far out, and the centre too.", "Densities of states are of both spins, and are converged to about 5%, except beside narrow peaks and in dips. Those at the Fermi level are averaged over about 0.1 eV, so beside a steep edge they take in its tail.", "The rest of the states lies in shells that aren't named, such as most elements' outer s, or in no orbital, as between the atoms. Most metals' empty p shells aren't projected on, so their neighbours' counts and shares take in part of that weight.", "These states are calculated without spin–orbit coupling, which would split W 5d.", "The remaining notes are on the crystal's structure and ground state.", "r²SCAN puts the magnetic metals Cr, Fe and Co too low in energy beside many of their compounds, so one that has been made can seem unstable, most of all where that element is among its competing phases.", "The magnetic orders were compared without spin–orbit coupling, which is strong on W, and can change which is lowest.", "r²SCAN can give a metal moments that are too large, or that the real one lacks, and can choose the wrong order."], "structure": {"cell": {"a": 6.716}, "sites": [["W", "4a", 0, 0, 0], ["Mn", "4c", 0.25, 0.25, 0.25], ["Fe", "16e", 0.6248, 0.6248, 0.6248]], "relaxed_in": "r²SCAN", "starting_structure": "a calculated one from the Alexandria database"}, "values": {"filled_shells": {"W 5d": {"electrons_per_atom": 5.1, "centre_eV": -2.99, "lower_mark_eV": -5.0, "upper_mark_eV": -1.1}, "Mn 3d": {"electrons_per_atom": 5.6, "centre_eV": -2.62, "lower_mark_eV": -4.5, "upper_mark_eV": -1.2}, "Fe 3d": {"electrons_per_atom": 6.8, "centre_eV": -2.71, "lower_mark_eV": -4.8, "upper_mark_eV": -1.0}}, "states_at_the_fermi_level_per_eV_per_atom": 0.6, "mean_states_per_eV_per_atom_in_ranges_from_the_fermi_level": {"−1.5 to 0 eV": 0.95, "−0.3 to 0 eV": 0.58, "0 to 0.3 eV": 0.55, "0 to 1.5 eV": 0.88}, "shares_at_the_fermi_level_percent": {"Fe 3d": 58, "W 5d": 19, "Mn 3d": 7, "the rest": 16}, "states_at_the_fermi_level_per_eV_per_atom_of_its_element": {"W 5d": 0.7, "Mn 3d": 0.27, "Fe 3d": 0.52}}, "ground_state": {"method": "r²SCAN", "program": "our DFT code", "energy_above_hull_meV_per_atom": 81, "magnetic_order": "ferrimagnetic"}, "notes_on_the_results": {"notes": ["Within 1.5 eV of the Fermi level the density of states, per eV and atom and averaged over about 0.1 eV, is highest (2.32) at the lower end of that range. Within 1.5 eV of the Fermi level it is lowest (0.34) at −0.50 eV."]}, "run_times": {"this_property": ["Our DFT code, r²SCAN single point with density of states (6 atoms, 9×9×9 k-mesh, 17×17×17 k-mesh for the density of states, spin-polarised): 63 s on 4 vCPUs (AMD EPYC)."]}}